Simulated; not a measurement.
{"fragment": "MoBr4", "formula": "MoBr4", "covered_by": "H*, 20 in the cell, or 14.8 a nm²", "face": "Mo₃Si(110)", "about": "Part of a network of reactions for the thermal atomic layer deposition of Mo3Si on itself. The slab was cut from the crystal at rev-vdW-DF2's lattice (a = 4.891 Å), and is 6.7 Å thick, with its lowest 44% of atoms held and Si outermost. In rev-vdW-DF2 it had the lowest surface energy of 15 endings of 5 low-index faces that aren't polar, each in its smallest cell, at chemical potentials midway between those of the film's equilibria with its two neighbouring solids. In rev-vdW-DF2's tests of this slab with Cl, CO and an adatom, a finer k-mesh than the energies' moved an energy of adsorption by up to 0.008 eV (0.5%), a wider cell (where the site was the same) by 0.005 eV (0.3%), and more held layers by 0.05 eV (3.1%), where the percentages are of those energies' mean size.", "method": "Plane-wave PAW DFT in our DFT code. rev-vdW-DF2 made the structures and vibrations, from starts that learned potentials proposed, and r²SCAN+rVV10, optB88-vdW and RPBE are single points on those structures. optB88-vdW is close kin to rev-vdW-DF2, so their agreement shows little. RPBE has no dispersion, so it binds large fragments too weakly, to the slab and to each other. A star marks what is adsorbed. Energies are electronic, with no zero-point energy unless they say so. PET-MAD ran with D3 dispersion. The slab is Mo48Si24, with its lowest 32 atoms held, in a cell of 1.35 nm² by 22.5 Å, with a dipole correction. Its k-mesh is 2×2 shifted for structures and 3×3 shifted for energies, which are extrapolated from a Gaussian smearing of 0.2 eV. Each energy had a search for lower electronic states. rev-vdW-DF2's also tested for a magnet, and the other methods have spin only where it found one. In a bond or a structure the slab's atoms are marked (s) and the layer's (l), and z is from the slab's highest atom under the layer alone. Atoms count as bonded within 1.22 times the sum of their covalent radii plus 0.1 Å, and hollows of different stacking aren't told apart. Wavenumbers are with the slab held still, so by the reduced mass the stretch of a bond to one of its atoms is too low, by up to about half where that atom is much the lighter. The layer is held still too, so the stretch of a heavy atom's bond to one of its light atoms can be several times too low. The layer's copies are spectators, and whatever the equation names is added to them. Every structure has that same count, which stay whole on the slab but are arranged anew, and its energy is taken against the layer alone, as its own search arranged it, which needn't be the lowest way. What is added can squeeze the spectators into the rest of a small cell, which can cost more than on a wide face at this coverage. Only a metal atom that is added, bare or in a complex, may bond to spectators, and not if one of its ligands is their like. Any other bond to one counts as another species, and so as another step. Whether such a layer would form, or last at a process's temperature, isn't tested here.", "the_layer_alone_in_rev-vdW-DF2": {"copies_by_their_bonds": {"H to 1 Mo": 8, "H to 3 Mo": 7, "H to 1 Si": 4, "H to 1 Mo and 1 Si": 1}}, "known_errors": ["Against 9 binding energies of H, O and small molecules on Ru, Rh and Ir, derived from measurements, the mean absolute error was 0.33 eV (29% of the mean size) in rev-vdW-DF2, 0.49 (43%) in r²SCAN+rVV10, 0.33 (29%) in optB88-vdW and 0.29 (25%) in RPBE. In rev-vdW-DF2, all of them were too strong. RPBE's error is mostly that of NH₃ and two alkanes, which it binds too weakly or not at all. In rev-vdW-DF2, 7 differences between them of over 0.2 eV (0.61 on average) were 25% off, and 100% had the right sign. So rev-vdW-DF2 missed our pass mark (0.2 eV and 25%, with differences under 50% off and 85% right in sign). Trends between faces are barely tested. No measured case had a halogen, a precursor or a large ligand, or was on Mo or a compound.", "In all 26 whole reactions that were checked against tabulated enthalpies (of metal halides, carbonyls and RuO₄), all four methods put the way from the gaseous precursor to the film too far uphill, by a mean 1.6 to 1.9 eV a molecule (47% to 57% of the mean size). Their spread doesn't show this error, and how it's shared among the steps is unknown.", "That check is of clean faces. Among spectators only two values were checked, water's binding among O on Ru and CO's barrier to burning among O on Rh (with 0.44 of a layer, against the measured 0.5), and the mean absolute error was 0.18 eV (20% of the mean size) in rev-vdW-DF2, 0.33 (37%) in r²SCAN+rVV10, 0.18 (21%) in optB88-vdW and 0.27 (30%) in RPBE. These are too few for a pass.", "A lower arrangement may exist. A fragment that is no step's reactant has seldom had such a start.", "Of 161 random states and tops on covered faces, a search twice as long from another seed found one lower by over 0.1 eV for 29 (18%), by 1.12 eV at most, and only a higher one for 25. It found one for 1 of the 2 that had none.", "In 14 random cases with no spin in the narrower cells, VASP's r²SCAN+rVV10 gave the saddles' heights over their two ends within 0.008 eV of this program's on average (1.0% of their mean size), and 0.04 eV at worst."], "search": "The learned potential PET-MAD relaxed 56 starts, and then 32 changes to the lowest. The starts brought the free molecule down onto the layer or into a hole in it, or took its poses from the clean face, so a lower form may lie behind a barrier. Some were set aside, as it broke up (2 starts); two spectators came within bonding distance (1 start). Another learned potential relaxed the lowest again. DFT relaxed 5 of the proposed structures.", "reaction": "MoBr4(g) → MoBr4*", "its_energy_eV": {"covered": {"rev-vdW-DF2": -3.07, "r²SCAN+rVV10": -3.16, "optB88-vdW": -2.86, "RPBE": -1.06, "range": "2.10 eV, 83% of their mean size (0.30 eV without RPBE)", "signs": "agree"}, "clean": {"rev-vdW-DF2": -3.6, "r²SCAN+rVV10": -3.33, "optB88-vdW": -3.52, "RPBE": -1.73}}, "rise_from_the_clean_face_eV": {"rev-vdW-DF2": 0.53, "r²SCAN+rVV10": 0.17, "optB88-vdW": 0.66, "RPBE": 0.67, "range": "0.50 eV, 99% of their mean size (0.49 eV without RPBE)", "signs": "agree"}, "entrance": "PET-MAD pressed the molecule through the layer onto the slab and lifted it off in several ways, and DFT relaxed only the highest point of the lowest one or two, with the height of its centre held and springs that keep its bonds from stretching far, which can raise it. A point whose layer then moved by over 0.8 Å is passed over, so the easiest way in may be lower. It lay 4.0 Å from the slab, and at -0.37 eV against the free molecule in rev-vdW-DF2. So no clear barrier over the gas was seen, but the potential may hide one further in. The layer moved by up to 0.6 Å in that relaxation, so a point further in may lie higher.", "in_rev-vdW-DF2": {"bonded": "Mo to 1 Mo and 2 Si; Br to 1 Mo (×2); Br to 1 Si (×2)", "bonded_on_the_clean_face": "Mo to 3 Mo and 1 Si; Br to 1 Mo (×2); Br to 1 Si (×2)", "bonds_to_the_slab_Å": {"Mo1–Mo(s)": [2.36], "Mo1–Si(s)": [2.52, 3.18], "Br2–Mo(s)": [2.78], "Br3–Si(s)": [2.5], "Br4–Mo(s)": [2.77], "Br5–Si(s)": [2.55]}, "own_bonds_Å": {"Mo1–Br2": 2.65, "Mo1–Br3": 2.68, "Mo1–Br4": 2.65, "Mo1–Br5": 2.65}, "bader_charge_e": -1.04, "bader_charges_e": {"Mo1": 0.82, "Br2": -0.46, "Br3": -0.48, "Br4": -0.45, "Br5": -0.47}, "work_function_eV": {"the_layer_alone": 5.22, "with_it": 4.93}, "wavenumbers_cm-1": "51 55 59 79 88 100 109 115 118 122 145 151 194 222 231", "to_the_nearest_spectators_Å": ["Br5–H(l) 2.72", "Br2–H(l) 2.87", "Br4–H(l) 2.90"], "structure_Å": "Mo1 0.00 0.00 1.35; Br2 0.75 -2.48 1.90; Br3 2.51 0.42 2.18; Br4 -2.60 -0.05 1.91; Br5 -0.37 2.49 2.19; Mo(s) 0.42 0.63 -0.89; Si(s) -1.09 -1.49 -0.36; Si(s) 2.76 -0.32 -0.19; Mo(s) 1.24 -2.41 -0.83; Mo(s) -2.73 0.41 -0.82; Si(s) -1.23 2.52 -0.21; H(l) -2.31 3.57 0.61; H(l) 0.17 -4.01 -0.45; H(l) -3.90 -1.14 -0.44"}, "doubts": ["Some of these results are doubtful; see the notes after them."], "notes_on_the_results": {"doubts": ["In rev-vdW-DF2 2 of 5 starts of MoBr4* didn't stay as they were. The lowest of those bonded to a spectator, or changed or pushed off one, 0.33 eV below the given state, which may be short-lived.", "On PET-MAD 58 of 112 starts of MoBr4* on the clean face broke up, so it may split as it lands. Its state is only the lowest that stayed whole."]}, "run_times": ["a search for a fragment's layers with the learned potential PET-MAD (104 atoms): 1,509 s on 16 vCPUs (AMD EPYC).", "anneals by molecular dynamics, and relaxations with a learned potential, and not DFT (92 atoms): 93 s on one shared H100.", "relaxations with a learned potential, and not DFT, 2 runs (92 to 97 atoms): 1 to 2 s each on one shared H100.", "rev-vdW-DF2 relaxation of a slab in our DFT code, 10 runs (92 to 97 atoms): 91 to 620 s each on 16 vCPUs (AMD EPYC, Intel Xeon).", "rev-vdW-DF2 single point on a slab in our DFT code, with a search for lower electronic states, 7 runs (92 to 97 atoms): 21 to 829 s each on 16 vCPUs (AMD EPYC, Intel Xeon).", "a search for a fragment's poses with the learned potential PET-MAD (77 atoms): 1,375 s on 16 vCPUs (AMD EPYC).", "a search for a fragment's poses among spectators with the learned potential PET-MAD (97 atoms): 701 s on 16 vCPUs (Intel Xeon).", "r²SCAN+rVV10 single point on a slab in our DFT code, with a search for lower electronic states, 4 runs (92 to 97 atoms): 140 to 382 s each on 16 vCPUs (AMD EPYC, Intel Xeon).", "optB88-vdW single point on a slab in our DFT code, with a search for lower electronic states, 4 runs (92 to 97 atoms): 68 to 600 s each on 16 vCPUs (AMD EPYC, Intel Xeon).", "RPBE single point on a slab in our DFT code, with a search for lower electronic states, 4 runs (92 to 97 atoms): 52 to 372 s each on 16 vCPUs (AMD EPYC, Intel Xeon).", "rev-vdW-DF2 force constants of an adsorbate by finite differences in our DFT code (97 atoms): 739 s on 16 vCPUs (Intel Xeon).", "rev-vdW-DF2 relaxation with a molecule's height held in our DFT code, with the learned potential PET-MAD choosing the steps, 2 runs (97 atoms): 503 to 624 s each on 16 vCPUs (AMD EPYC, Intel Xeon)."]}